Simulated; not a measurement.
{"material": "amorphous Nb₀.₅Si₀.₅O₁.₉₃N₀.₂₁ on GaN", "family": "amorphous insulators on GaN and silicon carbide", "design": {"channel": "GaN", "host": "Si", "guest": "Nb", "share": 0.5, "nitrogen": 0.1}, "what": "one periodic stack of amorphous Nb₀.₅Si₀.₅O₁.₉₃N₀.₂₁ and GaN(0001), with two interfaces", "formula": "Ga120Nb18H18N128O78Si18", "method": "Quenched from the melt with the learned potential PET-MAD, and partly relaxed in r²SCAN with the channel's inner planes held. The barriers use this stack's line-up, HSE06 edges for the channel, and dielectric-dependent PBE0 edges for the vibrating glass. The channel is two mirrored halves, whose backs are capped with hydrogen and face each other across a gap.", "check_against_measurements": {"summary": "Barriers for holes were compared with 18 photoemission values from three groups, mostly of simple oxides on GaN. A change of insulator within one group's values was 0.63 eV off, against 1.03 eV for predicting no change, but among the metal oxides alone it was hardly better than predicting no change. Barriers for electrons failed the same check (1.6 eV off, no better than no change), and oxynitrides, the interface's own dipole and the other properties are unchecked.", "properties": {"barrier for holes": {"bar": "missed, with an error in a change of 0.63 eV, where 0.5 was allowed and predicting no change gives 1.03", "least_change_taken_as_resolved": "0.65 eV"}}, "failed": {"barrier for electrons": "an error in a change of 1.63 eV, against a bar of 0.50 and 1.60 for predicting no change"}}, "known_limit": "Against 12 measured cases on GaN and SiC, ten of this method's conduction edges were within about 0.8 eV, as often high as low. MgO's was about 3 eV too low, and that of an oxide of Al and Ti 1.5 eV too high. So a change in the barrier for electrons between insulators was no better than predicting none.", "caveats": ["By our own rule, a cell is partly crystallised if its cations' strongest Bragg peak is over half a perfect crystal's. Glassy ones have 0.15 to 0.4 of it, and some lie between.", "The hybrid's gaps of these glasses can miss those of real films by about 2 eV either way. Silica's is 9.9 eV against a measured 8.9 (Afanas'ev and Stesmans, 2000), and MgO's barriers on GaN are 2.3 eV for holes and 0.1 for electrons, against a measured 1.2 and 2.8 (Supardan and colleagues, 2019)."], "against_photoemission": "This very pair wasn't compared. In the check's SiO₂ on GaN, the barrier for holes is within 0.1 eV of the median of 2 series of measurements (whose values span 1.2 eV). Nitrogen moves the valence edge, and this design may miss by another amount.", "quench_ps": 13.8, "partly_crystallised": false, "strongest_bragg_peak_of_the_cations": 0.298, "barriers_ev": {"electrons": 2.085, "holes": 0.294}, "r2scan_gap_at_one_k_point_ev": 0.191, "largest_force_left_ev_angstrom": 0.083, "structure_from_learned_potential": {"lattice_angstrom": [[9.567, 5.524, 0.0], [-9.567, 5.524, 0.0], [0.0, 0.0, 48.004]], "sites_fractional": [["Ga", 0.9957, 0.4993, 0.5823], ["Ga", 0.1655, 0.8315, 0.584], ["Ga", 0.0023, 0.0012, 0.5855], ["Ga", 0.1655, 0.3404, 0.5845], ["Ga", 0.3433, 0.6742, 0.5856], ["Ga", 0.3319, 0.1677, 0.5864], ["Ga", 0.4962, 0.499, 0.5831], ["Ga", 0.673, 0.8431, 0.5823], ["Ga", 0.5061, 0.0071, 0.5839], ["Ga", 0.6671, 0.3367, 0.5818], ["Ga", 0.8306, 0.6685, 0.5896], ["Ga", 0.8407, 0.1684, 0.5816], ["N", 0.1712, 0.6672, 0.5721], ["N", 0.3339, 0.0017, 0.5723], ["N", 0.168, 0.172, 0.5726], ["N", 0.3336, 0.5048, 0.5707], ["N", 0.5035, 0.8405, 0.5704], ["N", 0.496, 0.3319, 0.5704], ["N", 0.6669, 0.669, 0.5732], ["N", 0.8423, 0.0033, 0.5692], ["N", 0.673, 0.171, 0.5703], ["N", 0.8302, 0.5076, 0.5709], ["N", 0.9965, 0.8298, 0.5722], ["N", 0.0028, 0.3385, 0.5689], ["Ga", 0.1681, 0.6669, 0.5308], ["Ga", 0.3334, 0.0006, 0.5308], ["Ga", 0.1668, 0.1674, 0.5312], ["Ga", 0.3328, 0.5006, 0.5303], ["Ga", 0.4999, 0.8338, 0.5301], ["Ga", 0.4985, 0.3324, 0.5301], ["Ga", 0.6678, 0.6667, 0.5311], ["Ga", 0.8355, 0.0007, 0.5294], ["Ga", 0.6675, 0.1669, 0.5298], ["Ga", 0.8328, 0.5021, 0.5303], ["Ga", 0.9983, 0.832, 0.5313], ["Ga", 0.0009, 0.3343, 0.5293], ["N", 0.0, 0.5, 0.5171], ["N", 0.1667, 0.8333, 0.5171], ["N", 0.0, 0.0, 0.5171], ["N", 0.1667, 0.3333, 0.5171], ["N", 0.3333, 0.6667, 0.5171], ["N", 0.3333, 0.1667, 0.5171], ["N", 0.5, 0.5, 0.5171], ["N", 0.6667, 0.8333, 0.5171], ["N", 0.5, 0.0, 0.5171], ["N", 0.6667, 0.3333, 0.5171], ["N", 0.8333, 0.6667, 0.5171], ["N", 0.8333, 0.1667, 0.5171], ["Ga", 0.0, 0.5, 0.4763], ["Ga", 0.1667, 0.8333, 0.4763], ["Ga", 0.0, 0.0, 0.4763], ["Ga", 0.1667, 0.3333, 0.4763], ["Ga", 0.3333, 0.6667, 0.4763], ["Ga", 0.3333, 0.1667, 0.4763], ["Ga", 0.5, 0.5, 0.4763], ["Ga", 0.6667, 0.8333, 0.4763], ["Ga", 0.5, 0.0, 0.4763], ["Ga", 0.6667, 0.3333, 0.4763], ["Ga", 0.8333, 0.6667, 0.4763], ["Ga", 0.8333, 0.1667, 0.4763], ["N", 0.1667, 0.6667, 0.4629], ["N", 0.3333, 1.0, 0.4629], ["N", 0.1667, 0.1667, 0.4629], ["N", 0.3333, 0.5, 0.4629], ["N", 0.5, 0.8333, 0.4629], ["N", 0.5, 0.3333, 0.4629], ["N", 0.6667, 0.6667, 0.4629], ["N", 0.8333, 1.0, 0.4629], ["N", 0.6667, 0.1667, 0.4629], ["N", 0.8333, 0.5, 0.4629], ["N", 0.0, 0.8333, 0.4629], ["N", 1.0, 0.3333, 0.4629], ["Ga", 0.1667, 0.6667, 0.4222], ["Ga", 0.3333, 1.0, 0.4222], ["Ga", 0.1667, 0.1667, 0.4222], ["Ga", 0.3333, 0.5, 0.4222], ["Ga", 0.5, 0.8333, 0.4222], ["Ga", 0.5, 0.3333, 0.4222], ["Ga", 0.6667, 0.6667, 0.4222], ["Ga", 0.8333, 1.0, 0.4222], ["Ga", 0.6667, 0.1667, 0.4222], ["Ga", 0.8333, 0.5, 0.4222], ["Ga", 0.0, 0.8333, 0.4222], ["Ga", 1.0, 0.3333, 0.4222], ["N", 0.0, 0.5, 0.4088], ["N", 0.1667, 0.8333, 0.4088], ["N", 0.0, 0.0, 0.4088], ["N", 0.1667, 0.3333, 0.4088], ["N", 0.3333, 0.6667, 0.4088], ["N", 0.3333, 0.1667, 0.4088], ["N", 0.5, 0.5, 0.4088], ["N", 0.6667, 0.8333, 0.4088], ["N", 0.5, 0.0, 0.4088], ["N", 0.6667, 0.3333, 0.4088], ["N", 0.8333, 0.6667, 0.4088], ["N", 0.8333, 0.1667, 0.4088], ["Ga", 0.0, 0.5, 0.3681], ["Ga", 0.1667, 0.8333, 0.3681], ["Ga", 0.0, 0.0, 0.3681], ["Ga", 0.1667, 0.3333, 0.3681], ["Ga", 0.3333, 0.6667, 0.3681], ["Ga", 0.3333, 0.1667, 0.3681], ["Ga", 0.5, 0.5, 0.3681], ["Ga", 0.6667, 0.8333, 0.3681], ["Ga", 0.5, 0.0, 0.3681], ["Ga", 0.6667, 0.3333, 0.3681], ["Ga", 0.8333, 0.6667, 0.3681], ["Ga", 0.8333, 0.1667, 0.3681], ["N", 0.1667, 0.6667, 0.3547], ["N", 0.3333, 1.0, 0.3547], ["N", 0.1667, 0.1667, 0.3547], ["N", 0.3333, 0.5, 0.3547], ["N", 0.5, 0.8333, 0.3547], ["N", 0.5, 0.3333, 0.3547], ["N", 0.6667, 0.6667, 0.3547], ["N", 0.8333, 1.0, 0.3547], ["N", 0.6667, 0.1667, 0.3547], ["N", 0.8333, 0.5, 0.3547], ["N", 0.0, 0.8333, 0.3547], ["N", 1.0, 0.3333, 0.3547], ["H", 0.3333, 1.0, 0.3335], ["H", 0.1667, 0.1667, 0.3335], ["H", 0.3333, 0.5, 0.3335], ["H", 0.5, 0.8333, 0.3335], ["H", 0.6667, 0.6667, 0.3335], ["H", 0.6667, 0.1667, 0.3335], ["H", 0.8333, 0.5, 0.3335], ["H", 0.0, 0.8333, 0.3335], ["H", 1.0, 0.3333, 0.3335], ["Ga", 0.0075, 0.505, 0.0006], ["Ga", 0.1683, 0.8358, 0.0036], ["Ga", 0.0007, 0.0014, 0.0013], ["Ga", 0.1716, 0.3364, 0.0002], ["Ga", 0.334, 0.667, 0.0027], ["Ga", 0.3352, 0.1666, 0.9999], ["Ga", 0.5031, 0.5047, 0.0014], ["Ga", 0.6699, 0.8379, 0.9981], ["Ga", 0.4954, 0.9939, 0.0017], ["Ga", 0.6686, 0.3306, 0.9996], ["Ga", 0.8387, 0.6701, 0.0005], ["Ga", 0.8356, 0.1676, 0.0016], ["N", 0.1676, 0.6698, 0.0147], ["N", 0.3338, 0.0016, 0.0153], ["N", 0.1691, 0.168, 0.0129], ["N", 0.3362, 0.5001, 0.0153], ["N", 0.504, 0.8324, 0.0139], ["N", 0.5044, 0.3358, 0.012], ["N", 0.6733, 0.6726, 0.0122], ["N", 0.834, 0.0007, 0.0136], ["N", 0.6639, 0.1642, 0.0132], ["N", 0.8345, 0.4997, 0.0121], ["N", 0.0006, 0.8338, 0.0148], ["N", 0.004, 0.337, 0.013], ["Ga", 0.1667, 0.6669, 0.0551], ["Ga", 0.3337, 0.0006, 0.0551], ["Ga", 0.1673, 0.167, 0.0539], ["Ga", 0.3334, 0.4996, 0.0549], ["Ga", 0.5012, 0.8332, 0.0544], ["Ga", 0.5005, 0.3334, 0.0537], ["Ga", 0.6678, 0.6683, 0.0538], ["Ga", 0.8329, 0.9994, 0.0542], ["Ga", 0.6661, 0.1664, 0.0542], ["Ga", 0.8334, 0.4999, 0.0538], ["Ga", 0.9998, 0.8333, 0.0549], ["Ga", 0.0012, 0.334, 0.0541], ["N", 0.0, 0.5, 0.0674], ["N", 0.1667, 0.8333, 0.0674], ["N", 0.0, 0.0, 0.0674], ["N", 0.1667, 0.3333, 0.0674], ["N", 0.3333, 0.6667, 0.0674], ["N", 0.3333, 0.1667, 0.0674], ["N", 0.5, 0.5, 0.0674], ["N", 0.6667, 0.8333, 0.0674], ["N", 0.5, 0.0, 0.0674], ["N", 0.6667, 0.3333, 0.0674], ["N", 0.8333, 0.6667, 0.0674], ["N", 0.8333, 0.1667, 0.0674], ["Ga", 0.0, 0.5, 0.1082], ["Ga", 0.1667, 0.8333, 0.1082], ["Ga", 0.0, 0.0, 0.1082], ["Ga", 0.1667, 0.3333, 0.1082], ["Ga", 0.3333, 0.6667, 0.1082], ["Ga", 0.3333, 0.1667, 0.1082], ["Ga", 0.5, 0.5, 0.1082], ["Ga", 0.6667, 0.8333, 0.1082], ["Ga", 0.5, 0.0, 0.1082], ["Ga", 0.6667, 0.3333, 0.1082], ["Ga", 0.8333, 0.6667, 0.1082], ["Ga", 0.8333, 0.1667, 0.1082], ["N", 0.1667, 0.6667, 0.1215], ["N", 0.3333, 1.0, 0.1215], ["N", 0.1667, 0.1667, 0.1215], ["N", 0.3333, 0.5, 0.1215], ["N", 0.5, 0.8333, 0.1215], ["N", 0.5, 0.3333, 0.1215], ["N", 0.6667, 0.6667, 0.1215], ["N", 0.8333, 1.0, 0.1215], ["N", 0.6667, 0.1667, 0.1215], ["N", 0.8333, 0.5, 0.1215], ["N", 0.0, 0.8333, 0.1215], ["N", 1.0, 0.3333, 0.1215], ["Ga", 0.1667, 0.6667, 0.1623], ["Ga", 0.3333, 1.0, 0.1623], ["Ga", 0.1667, 0.1667, 0.1623], ["Ga", 0.3333, 0.5, 0.1623], ["Ga", 0.5, 0.8333, 0.1623], ["Ga", 0.5, 0.3333, 0.1623], ["Ga", 0.6667, 0.6667, 0.1623], ["Ga", 0.8333, 1.0, 0.1623], ["Ga", 0.6667, 0.1667, 0.1623], ["Ga", 0.8333, 0.5, 0.1623], ["Ga", 0.0, 0.8333, 0.1623], ["Ga", 1.0, 0.3333, 0.1623], ["N", 0.0, 0.5, 0.1756], ["N", 0.1667, 0.8333, 0.1756], ["N", 0.0, 0.0, 0.1756], ["N", 0.1667, 0.3333, 0.1756], ["N", 0.3333, 0.6667, 0.1756], ["N", 0.3333, 0.1667, 0.1756], ["N", 0.5, 0.5, 0.1756], ["N", 0.6667, 0.8333, 0.1756], ["N", 0.5, 0.0, 0.1756], ["N", 0.6667, 0.3333, 0.1756], ["N", 0.8333, 0.6667, 0.1756], ["N", 0.8333, 0.1667, 0.1756], ["Ga", 0.0, 0.5, 0.2164], ["Ga", 0.1667, 0.8333, 0.2164], ["Ga", 0.0, 0.0, 0.2164], ["Ga", 0.1667, 0.3333, 0.2164], ["Ga", 0.3333, 0.6667, 0.2164], ["Ga", 0.3333, 0.1667, 0.2164], ["Ga", 0.5, 0.5, 0.2164], ["Ga", 0.6667, 0.8333, 0.2164], ["Ga", 0.5, 0.0, 0.2164], ["Ga", 0.6667, 0.3333, 0.2164], ["Ga", 0.8333, 0.6667, 0.2164], ["Ga", 0.8333, 0.1667, 0.2164], ["N", 0.1667, 0.6667, 0.2297], ["N", 0.3333, 1.0, 0.2297], ["N", 0.1667, 0.1667, 0.2297], ["N", 0.3333, 0.5, 0.2297], ["N", 0.5, 0.8333, 0.2297], ["N", 0.5, 0.3333, 0.2297], ["N", 0.6667, 0.6667, 0.2297], ["N", 0.8333, 1.0, 0.2297], ["N", 0.6667, 0.1667, 0.2297], ["N", 0.8333, 0.5, 0.2297], ["N", 0.0, 0.8333, 0.2297], ["N", 1.0, 0.3333, 0.2297], ["H", 0.3333, 1.0, 0.251], ["H", 0.1667, 0.1667, 0.251], ["H", 0.3333, 0.5, 0.251], ["H", 0.5, 0.8333, 0.251], ["H", 0.6667, 0.6667, 0.251], ["H", 0.6667, 0.1667, 0.251], ["H", 0.8333, 0.5, 0.251], ["H", 0.0, 0.8333, 0.251], ["H", 1.0, 0.3333, 0.251], ["O", 0.6756, 0.1425, 0.8454], ["O", 0.8266, 0.7189, 0.6879], ["Si", 0.7338, 0.0959, 0.8183], ["O", 0.4392, 0.9476, 0.9649], ["N", 0.9443, 0.4745, 0.6204], ["Si", 0.7152, 0.708, 0.7965], ["Nb", 0.2685, 0.0388, 0.7849], ["O", 0.0272, 0.8593, 0.9175], ["O", 0.0487, 0.7925, 0.6707], ["O", 0.9257, 0.4846, 0.7998], ["Si", 0.0071, 0.8455, 0.9505], ["N", 0.8799, 0.3259, 0.7504], ["O", 0.0364, 0.2261, 0.7273], ["O", 0.3688, 0.3515, 0.8514], ["Si", 0.9396, 0.3608, 0.7836], ["Si", 0.3294, 0.1903, 0.8492], ["Nb", 0.9713, 0.9612, 0.7623], ["Nb", 0.1634, 0.2413, 0.6921], ["O", 0.3243, 0.9723, 0.9184], ["O", 0.1591, 0.383, 0.6225], ["N", 0.164, 0.5753, 0.6533], ["O", 0.1721, 0.8136, 0.8686], ["N", 0.1434, 0.1428, 0.774], ["O", 0.8289, 0.1677, 0.9641], ["O", 0.4649, 0.1779, 0.8581], ["O", 0.414, 0.7332, 0.7882], ["Nb", 0.0368, 0.6309, 0.6469], ["O", 0.58, 0.9576, 0.6732], ["Si", 0.6293, 0.2558, 0.8504], ["O", 0.2835, 0.3096, 0.7235], ["O", 0.7198, 0.3204, 0.7092], ["O", 0.757, 0.5883, 0.7965], ["O", 0.3141, 0.7844, 0.7042], ["O", 0.7105, 0.9167, 0.6182], ["Nb", 0.4659, 0.3397, 0.6487], ["O", 0.0353, 0.9852, 0.6227], ["O", 0.269, 0.1241, 0.8202], ["O", 0.8583, 0.582, 0.8465], ["O", 0.756, 0.1028, 0.7149], ["O", 0.8259, 0.6673, 0.63], ["O", 0.6728, 0.8798, 0.8914], ["Nb", 0.1979, 0.3154, 0.7589], ["O", 0.6329, 0.0813, 0.9257], ["Si", 0.3312, 0.9906, 0.9517], ["Nb", 0.308, 0.5275, 0.6467], ["Nb", 0.3439, 0.5172, 0.9456], ["O", 0.4823, 0.8561, 0.8367], ["O", 0.4007, 0.1481, 0.7631], ["O", 0.2154, 0.1022, 0.8739], ["O", 0.4516, 0.0489, 0.7139], ["Si", 0.7759, 0.525, 0.876], ["O", 0.7135, 0.3557, 0.8768], ["O", 0.4353, 0.7223, 0.923], ["O", 0.6489, 0.7067, 0.8276], ["Si", 0.4441, 0.6338, 0.7675], ["O", 0.5399, 0.0307, 0.6225], ["O", 0.9374, 0.8839, 0.7267], ["O", 0.6211, 0.3062, 0.6191], ["Nb", 0.5936, 0.8845, 0.9263], ["O", 0.8869, 0.5815, 0.9034], ["O", 0.3646, 0.596, 0.6841], ["O", 0.6097, 0.0107, 0.7957], ["O", 0.6651, 0.8582, 0.9592], ["Nb", 0.9348, 0.472, 0.7163], ["O", 0.0135, 0.5377, 0.9614], ["Nb", 0.4614, 0.5003, 0.877], ["Si", 0.7519, 0.2124, 0.9421], ["O", 0.8644, 0.338, 0.922], ["O", 0.2043, 0.3548, 0.9624], ["N", 0.407, 0.6962, 0.6246], ["O", 0.8634, 0.2302, 0.8055], ["O", 0.6085, 0.686, 0.7717], ["O", 0.5244, 0.2012, 0.6644], ["O", 0.0973, 0.3876, 0.7802], ["Si", 0.9832, 0.7872, 0.7056], ["O", 0.2964, 0.6318, 0.9661], ["O", 0.3197, 0.1483, 0.6262], ["O", 0.4983, 0.5321, 0.9634], ["O", 0.6387, 0.7252, 0.658], ["O", 0.3531, 0.1371, 0.9628], ["O", 0.1504, 0.8131, 0.6231], ["Si", 0.8077, 0.5041, 0.8157], ["O", 0.137, 0.5199, 0.7173], ["O", 0.9268, 0.4863, 0.6751], ["O", 0.4516, 0.654, 0.8666], ["N", 0.6455, 0.5565, 0.8835], ["Nb", 0.5757, 0.8445, 0.6448], ["O", 0.859, 0.0577, 0.7608], ["Si", 0.8745, 0.1751, 0.7387], ["O", 0.8971, 0.191, 0.6183], ["Nb", 0.1627, 0.9735, 0.6468], ["O", 0.8542, 0.8564, 0.7925], ["O", 0.9838, 0.9628, 0.9641], ["O", 0.3631, 0.4678, 0.7752], ["Nb", 0.1817, 0.9352, 0.8914], ["O", 0.1227, 0.0689, 0.6777], ["O", 0.3364, 0.919, 0.801], ["Nb", 0.9586, 0.3356, 0.643], ["Si", 0.6105, 0.1806, 0.6384], ["O", 0.1635, 0.8657, 0.9632], ["O", 0.7519, 0.2192, 0.6566], ["O", 0.7097, 0.3292, 0.9591], ["Nb", 0.8706, 0.4968, 0.938], ["O", 0.6683, 0.3543, 0.8231], ["O", 0.6293, 0.488, 0.6642], ["O", 0.4532, 0.4579, 0.6208], ["O", 0.3081, 0.969, 0.6686], ["Nb", 0.6278, 0.144, 0.6964], ["Si", 0.4551, 0.8791, 0.8032], ["Si", 0.7402, 0.6559, 0.6596], ["O", 0.0435, 0.2955, 0.6747], ["Nb", 0.6172, 0.8239, 0.8519], ["O", 0.3487, 0.4442, 0.9096], ["Si", 0.3021, 0.9229, 0.7009], ["Si", 0.2978, 0.6359, 0.7107], ["N", 0.9479, 0.6345, 0.724], ["O", 0.3992, 0.6502, 0.7366], ["O", 0.1582, 0.8944, 0.7152], ["O", 0.8832, 0.6853, 0.9603], ["O", 0.0936, 0.8901, 0.7716], ["O", 0.7675, 0.9858, 0.8347], ["N", 0.3252, 0.3514, 0.6679]]}, "structure_after_r2scan": {"lattice_angstrom": [[9.567, 5.524, 0.0], [-9.567, 5.524, 0.0], [0.0, 0.0, 48.004]], "sites_fractional": [["Ga", 0.9952, 0.4985, 0.5827], ["Ga", 0.1637, 0.8303, 0.5844], ["Ga", 0.0016, 0.0003, 0.5855], ["Ga", 0.1643, 0.3405, 0.5848], ["Ga", 0.3429, 0.6729, 0.5857], ["Ga", 0.3306, 0.1668, 0.5864], ["Ga", 0.4949, 0.4977, 0.5835], ["Ga", 0.6711, 0.8421, 0.5826], ["Ga", 0.504, 0.0055, 0.5839], ["Ga", 0.6657, 0.3351, 0.582], ["Ga", 0.8295, 0.6677, 0.5896], ["Ga", 0.8385, 0.1675, 0.5818], ["N", 0.1703, 0.6666, 0.5721], ["N", 0.332, 0.0005, 0.5722], ["N", 0.167, 0.172, 0.5726], ["N", 0.3327, 0.5036, 0.5706], ["N", 0.5026, 0.8397, 0.5703], ["N", 0.4952, 0.331, 0.5704], ["N", 0.6657, 0.6683, 0.5733], ["N", 0.841, 0.0026, 0.5695], ["N", 0.6711, 0.1696, 0.5701], ["N", 0.829, 0.5064, 0.5711], ["N", 0.9953, 0.829, 0.572], ["N", 0.0013, 0.3374, 0.569], ["Ga", 0.168, 0.6668, 0.531], ["Ga", 0.333, 0.0004, 0.5311], ["Ga", 0.1668, 0.1677, 0.5314], ["Ga", 0.3327, 0.5005, 0.5305], ["Ga", 0.4997, 0.8338, 0.5302], ["Ga", 0.4983, 0.3324, 0.5303], ["Ga", 0.6677, 0.6666, 0.5314], ["Ga", 0.8353, 0.0005, 0.5297], ["Ga", 0.6673, 0.1668, 0.5299], ["Ga", 0.8327, 0.502, 0.5306], ["Ga", 0.9982, 0.8319, 0.5314], ["Ga", 0.0009, 0.3341, 0.5295], ["N", 0.0, 0.5, 0.5171], ["N", 0.1667, 0.8333, 0.5171], ["N", 0.0, 0.0, 0.5171], ["N", 0.1667, 0.3333, 0.5171], ["N", 0.3333, 0.6667, 0.5171], ["N", 0.3333, 0.1667, 0.5171], ["N", 0.5, 0.5, 0.5171], ["N", 0.6667, 0.8333, 0.5171], ["N", 0.5, 0.0, 0.5171], ["N", 0.6667, 0.3333, 0.5171], ["N", 0.8333, 0.6667, 0.5171], ["N", 0.8333, 0.1667, 0.5171], ["Ga", 0.0, 0.5, 0.4763], ["Ga", 0.1667, 0.8333, 0.4763], ["Ga", 0.0, 0.0, 0.4763], ["Ga", 0.1667, 0.3333, 0.4763], ["Ga", 0.3333, 0.6667, 0.4763], ["Ga", 0.3333, 0.1667, 0.4763], ["Ga", 0.5, 0.5, 0.4763], ["Ga", 0.6667, 0.8333, 0.4763], ["Ga", 0.5, 0.0, 0.4763], ["Ga", 0.6667, 0.3333, 0.4763], ["Ga", 0.8333, 0.6667, 0.4763], ["Ga", 0.8333, 0.1667, 0.4763], ["N", 0.1667, 0.6667, 0.4629], ["N", 0.3333, 1.0, 0.4629], ["N", 0.1667, 0.1667, 0.4629], ["N", 0.3333, 0.5, 0.4629], ["N", 0.5, 0.8333, 0.4629], ["N", 0.5, 0.3333, 0.4629], ["N", 0.6667, 0.6667, 0.4629], ["N", 0.8333, 1.0, 0.4629], ["N", 0.6667, 0.1667, 0.4629], ["N", 0.8333, 0.5, 0.4629], ["N", 0.0, 0.8333, 0.4629], ["N", 1.0, 0.3333, 0.4629], ["Ga", 0.1667, 0.6667, 0.4222], ["Ga", 0.3333, 1.0, 0.4222], ["Ga", 0.1667, 0.1667, 0.4222], ["Ga", 0.3333, 0.5, 0.4222], ["Ga", 0.5, 0.8333, 0.4222], ["Ga", 0.5, 0.3333, 0.4222], ["Ga", 0.6667, 0.6667, 0.4222], ["Ga", 0.8333, 1.0, 0.4222], ["Ga", 0.6667, 0.1667, 0.4222], ["Ga", 0.8333, 0.5, 0.4222], ["Ga", 0.0, 0.8333, 0.4222], ["Ga", 1.0, 0.3333, 0.4222], ["N", 0.0, 0.5, 0.4088], ["N", 0.1667, 0.8333, 0.4088], ["N", 0.0, 0.0, 0.4088], ["N", 0.1667, 0.3333, 0.4088], ["N", 0.3333, 0.6667, 0.4088], ["N", 0.3333, 0.1667, 0.4088], ["N", 0.5, 0.5, 0.4088], ["N", 0.6667, 0.8333, 0.4088], ["N", 0.5, 0.0, 0.4088], ["N", 0.6667, 0.3333, 0.4088], ["N", 0.8333, 0.6667, 0.4088], ["N", 0.8333, 0.1667, 0.4088], ["Ga", 0.0, 0.5, 0.3681], ["Ga", 0.1667, 0.8333, 0.3681], ["Ga", 0.0, 0.0, 0.3681], ["Ga", 0.1667, 0.3333, 0.3681], ["Ga", 0.3333, 0.6667, 0.3681], ["Ga", 0.3333, 0.1667, 0.3681], ["Ga", 0.5, 0.5, 0.3681], ["Ga", 0.6667, 0.8333, 0.3681], ["Ga", 0.5, 0.0, 0.3681], ["Ga", 0.6667, 0.3333, 0.3681], ["Ga", 0.8333, 0.6667, 0.3681], ["Ga", 0.8333, 0.1667, 0.3681], ["N", 0.1667, 0.6667, 0.3547], ["N", 0.3333, 1.0, 0.3547], ["N", 0.1667, 0.1667, 0.3547], ["N", 0.3333, 0.5, 0.3547], ["N", 0.5, 0.8333, 0.3547], ["N", 0.5, 0.3333, 0.3547], ["N", 0.6667, 0.6667, 0.3547], ["N", 0.8333, 1.0, 0.3547], ["N", 0.6667, 0.1667, 0.3547], ["N", 0.8333, 0.5, 0.3547], ["N", 0.0, 0.8333, 0.3547], ["N", 1.0, 0.3333, 0.3547], ["H", 0.3333, 1.0, 0.3335], ["H", 0.1667, 0.1667, 0.3335], ["H", 0.3333, 0.5, 0.3335], ["H", 0.5, 0.8333, 0.3335], ["H", 0.6667, 0.6667, 0.3335], ["H", 0.6667, 0.1667, 0.3335], ["H", 0.8333, 0.5, 0.3335], ["H", 0.0, 0.8333, 0.3335], ["H", 1.0, 0.3333, 0.3335], ["Ga", 0.0051, 0.5018, 0.9996], ["Ga", 0.1656, 0.8329, 0.0033], ["Ga", 0.9983, 0.998, 0.0008], ["Ga", 0.1693, 0.333, 0.9999], ["Ga", 0.3316, 0.6638, 0.0017], ["Ga", 0.3328, 0.163, 0.9993], ["Ga", 0.501, 0.5017, 0.0011], ["Ga", 0.6683, 0.8348, 0.9979], ["Ga", 0.4924, 0.9905, 0.0015], ["Ga", 0.6658, 0.3266, 0.9994], ["Ga", 0.8361, 0.6664, 0.0001], ["Ga", 0.8331, 0.1645, 0.0011], ["N", 0.1651, 0.6668, 0.0143], ["N", 0.3311, 0.9986, 0.0153], ["N", 0.1671, 0.1645, 0.0128], ["N", 0.3343, 0.4975, 0.0151], ["N", 0.5017, 0.8291, 0.0136], ["N", 0.5017, 0.3321, 0.0119], ["N", 0.6712, 0.6693, 0.0123], ["N", 0.8326, 0.9985, 0.0135], ["N", 0.6617, 0.1609, 0.0132], ["N", 0.8323, 0.4962, 0.012], ["N", 0.9982, 0.8303, 0.0147], ["N", 0.0017, 0.3344, 0.0127], ["Ga", 0.1664, 0.6665, 0.0547], ["Ga", 0.3333, 0.0004, 0.055], ["Ga", 0.167, 0.1666, 0.0537], ["Ga", 0.3332, 0.4994, 0.0547], ["Ga", 0.5008, 0.8327, 0.0541], ["Ga", 0.5, 0.3329, 0.0535], ["Ga", 0.6676, 0.6679, 0.0536], ["Ga", 0.8327, 0.9992, 0.054], ["Ga", 0.6657, 0.1659, 0.0541], ["Ga", 0.8332, 0.4996, 0.0536], ["Ga", 0.9995, 0.833, 0.0548], ["Ga", 0.0009, 0.3339, 0.0538], ["N", 0.0, 0.5, 0.0674], ["N", 0.1667, 0.8333, 0.0674], ["N", 0.0, 0.0, 0.0674], ["N", 0.1667, 0.3333, 0.0674], ["N", 0.3333, 0.6667, 0.0674], ["N", 0.3333, 0.1667, 0.0674], ["N", 0.5, 0.5, 0.0674], ["N", 0.6667, 0.8333, 0.0674], ["N", 0.5, 0.0, 0.0674], ["N", 0.6667, 0.3333, 0.0674], ["N", 0.8333, 0.6667, 0.0674], ["N", 0.8333, 0.1667, 0.0674], ["Ga", 0.0, 0.5, 0.1082], ["Ga", 0.1667, 0.8333, 0.1082], ["Ga", 0.0, 0.0, 0.1082], ["Ga", 0.1667, 0.3333, 0.1082], ["Ga", 0.3333, 0.6667, 0.1082], ["Ga", 0.3333, 0.1667, 0.1082], ["Ga", 0.5, 0.5, 0.1082], ["Ga", 0.6667, 0.8333, 0.1082], ["Ga", 0.5, 0.0, 0.1082], ["Ga", 0.6667, 0.3333, 0.1082], ["Ga", 0.8333, 0.6667, 0.1082], ["Ga", 0.8333, 0.1667, 0.1082], ["N", 0.1667, 0.6667, 0.1215], ["N", 0.3333, 1.0, 0.1215], ["N", 0.1667, 0.1667, 0.1215], ["N", 0.3333, 0.5, 0.1215], ["N", 0.5, 0.8333, 0.1215], ["N", 0.5, 0.3333, 0.1215], ["N", 0.6667, 0.6667, 0.1215], ["N", 0.8333, 1.0, 0.1215], ["N", 0.6667, 0.1667, 0.1215], ["N", 0.8333, 0.5, 0.1215], ["N", 0.0, 0.8333, 0.1215], ["N", 1.0, 0.3333, 0.1215], ["Ga", 0.1667, 0.6667, 0.1623], ["Ga", 0.3333, 1.0, 0.1623], ["Ga", 0.1667, 0.1667, 0.1623], ["Ga", 0.3333, 0.5, 0.1623], ["Ga", 0.5, 0.8333, 0.1623], ["Ga", 0.5, 0.3333, 0.1623], ["Ga", 0.6667, 0.6667, 0.1623], ["Ga", 0.8333, 1.0, 0.1623], ["Ga", 0.6667, 0.1667, 0.1623], ["Ga", 0.8333, 0.5, 0.1623], ["Ga", 0.0, 0.8333, 0.1623], ["Ga", 1.0, 0.3333, 0.1623], ["N", 0.0, 0.5, 0.1756], ["N", 0.1667, 0.8333, 0.1756], ["N", 0.0, 0.0, 0.1756], ["N", 0.1667, 0.3333, 0.1756], ["N", 0.3333, 0.6667, 0.1756], ["N", 0.3333, 0.1667, 0.1756], ["N", 0.5, 0.5, 0.1756], ["N", 0.6667, 0.8333, 0.1756], ["N", 0.5, 0.0, 0.1756], ["N", 0.6667, 0.3333, 0.1756], ["N", 0.8333, 0.6667, 0.1756], ["N", 0.8333, 0.1667, 0.1756], ["Ga", 0.0, 0.5, 0.2164], ["Ga", 0.1667, 0.8333, 0.2164], ["Ga", 0.0, 0.0, 0.2164], ["Ga", 0.1667, 0.3333, 0.2164], ["Ga", 0.3333, 0.6667, 0.2164], ["Ga", 0.3333, 0.1667, 0.2164], ["Ga", 0.5, 0.5, 0.2164], ["Ga", 0.6667, 0.8333, 0.2164], ["Ga", 0.5, 0.0, 0.2164], ["Ga", 0.6667, 0.3333, 0.2164], ["Ga", 0.8333, 0.6667, 0.2164], ["Ga", 0.8333, 0.1667, 0.2164], ["N", 0.1667, 0.6667, 0.2297], ["N", 0.3333, 1.0, 0.2297], ["N", 0.1667, 0.1667, 0.2297], ["N", 0.3333, 0.5, 0.2297], ["N", 0.5, 0.8333, 0.2297], ["N", 0.5, 0.3333, 0.2297], ["N", 0.6667, 0.6667, 0.2297], ["N", 0.8333, 1.0, 0.2297], ["N", 0.6667, 0.1667, 0.2297], ["N", 0.8333, 0.5, 0.2297], ["N", 0.0, 0.8333, 0.2297], ["N", 1.0, 0.3333, 0.2297], ["H", 0.3333, 1.0, 0.251], ["H", 0.1667, 0.1667, 0.251], ["H", 0.3333, 0.5, 0.251], ["H", 0.5, 0.8333, 0.251], ["H", 0.6667, 0.6667, 0.251], ["H", 0.6667, 0.1667, 0.251], ["H", 0.8333, 0.5, 0.251], ["H", 0.0, 0.8333, 0.251], ["H", 1.0, 0.3333, 0.251], ["O", 0.6758, 0.1352, 0.8462], ["O", 0.8221, 0.712, 0.688], ["Si", 0.7301, 0.0862, 0.8189], ["O", 0.4312, 0.9404, 0.9652], ["N", 0.9486, 0.4762, 0.6205], ["Si", 0.711, 0.698, 0.7963], ["Nb", 0.2615, 0.026, 0.7855], ["O", 0.0175, 0.8508, 0.9171], ["O", 0.0432, 0.7935, 0.6707], ["O", 0.9183, 0.473, 0.8002], ["Si", 0.0007, 0.8384, 0.9501], ["N", 0.8739, 0.317, 0.7508], ["O", 0.0335, 0.2228, 0.7272], ["O", 0.3758, 0.3465, 0.8515], ["Si", 0.9347, 0.3507, 0.7839], ["Si", 0.3273, 0.182, 0.8493], ["Nb", 0.9672, 0.9526, 0.7625], ["Nb", 0.1614, 0.2406, 0.6929], ["O", 0.3174, 0.9618, 0.9182], ["O", 0.1559, 0.3862, 0.6223], ["N", 0.1711, 0.5897, 0.653], ["O", 0.1621, 0.8121, 0.8674], ["N", 0.1393, 0.1326, 0.7729], ["O", 0.8221, 0.1618, 0.9637], ["O", 0.4591, 0.162, 0.8576], ["O", 0.4092, 0.7254, 0.7892], ["Nb", 0.0343, 0.6317, 0.6481], ["O", 0.5742, 0.9562, 0.673], ["Si", 0.6243, 0.2449, 0.8506], ["O", 0.2839, 0.3146, 0.7239], ["O", 0.7166, 0.3188, 0.709], ["O", 0.7478, 0.5746, 0.7961], ["O", 0.3115, 0.7817, 0.7052], ["O", 0.7036, 0.9144, 0.6182], ["Nb", 0.4612, 0.3355, 0.6491], ["O", 0.0333, 0.9855, 0.6225], ["O", 0.2636, 0.1184, 0.8203], ["O", 0.8497, 0.5719, 0.8463], ["O", 0.7572, 0.1006, 0.714], ["O", 0.8212, 0.6643, 0.6299], ["O", 0.6753, 0.8719, 0.8926], ["Nb", 0.1951, 0.3092, 0.7594], ["O", 0.6232, 0.0687, 0.9258], ["Si", 0.3238, 0.9819, 0.9513], ["Nb", 0.3028, 0.525, 0.6472], ["Nb", 0.3408, 0.508, 0.9456], ["O", 0.483, 0.8465, 0.8378], ["O", 0.3916, 0.1267, 0.7627], ["O", 0.2133, 0.0993, 0.8744], ["O", 0.4485, 0.0472, 0.7135], ["Si", 0.7692, 0.5168, 0.8759], ["O", 0.7046, 0.3478, 0.8769], ["O", 0.4359, 0.712, 0.9228], ["O", 0.6433, 0.696, 0.8273], ["Si", 0.4397, 0.6269, 0.7684], ["O", 0.5339, 0.0268, 0.6223], ["O", 0.9342, 0.8795, 0.7265], ["O", 0.6194, 0.3015, 0.6191], ["Nb", 0.5933, 0.8746, 0.9264], ["O", 0.8846, 0.5718, 0.903], ["O", 0.3639, 0.5968, 0.6843], ["O", 0.6047, 0.0012, 0.7966], ["O", 0.6659, 0.8497, 0.9594], ["Nb", 0.9316, 0.4652, 0.7164], ["O", 0.0056, 0.5264, 0.9605], ["Nb", 0.4566, 0.4915, 0.8779], ["Si", 0.7399, 0.2024, 0.9421], ["O", 0.8471, 0.3269, 0.9213], ["O", 0.1994, 0.3459, 0.9623], ["N", 0.4084, 0.6907, 0.6239], ["O", 0.8593, 0.2181, 0.8055], ["O", 0.6049, 0.6795, 0.7716], ["O", 0.5176, 0.1959, 0.6644], ["O", 0.0929, 0.3788, 0.7808], ["Si", 0.9803, 0.7835, 0.7057], ["O", 0.2917, 0.6248, 0.9654], ["O", 0.3167, 0.1445, 0.6257], ["O", 0.4963, 0.522, 0.9631], ["O", 0.6373, 0.7234, 0.658], ["O", 0.3451, 0.1289, 0.9622], ["O", 0.1428, 0.8105, 0.6229], ["Si", 0.7996, 0.4922, 0.8156], ["O", 0.1346, 0.5145, 0.7169], ["O", 0.9249, 0.4754, 0.6748], ["O", 0.4464, 0.6428, 0.8668], ["N", 0.6438, 0.5543, 0.8841], ["Nb", 0.5712, 0.8399, 0.6454], ["O", 0.8547, 0.0485, 0.7602], ["Si", 0.8714, 0.1689, 0.7389], ["O", 0.8887, 0.1921, 0.6185], ["Nb", 0.159, 0.9739, 0.6473], ["O", 0.8502, 0.8458, 0.7928], ["O", 0.9798, 0.9572, 0.9638], ["O", 0.3599, 0.4615, 0.776], ["Nb", 0.1748, 0.9303, 0.8913], ["O", 0.1191, 0.0676, 0.678], ["O", 0.3321, 0.911, 0.803], ["Nb", 0.9513, 0.334, 0.6439], ["Si", 0.604, 0.1753, 0.6387], ["O", 0.1566, 0.8578, 0.9629], ["O", 0.7448, 0.2144, 0.6571], ["O", 0.6975, 0.3183, 0.9591], ["Nb", 0.8609, 0.4881, 0.9375], ["O", 0.6612, 0.3419, 0.8231], ["O", 0.6256, 0.4845, 0.6639], ["O", 0.4501, 0.4509, 0.6206], ["O", 0.3028, 0.9619, 0.6683], ["Nb", 0.6263, 0.1417, 0.6967], ["Si", 0.4504, 0.8701, 0.8048], ["Si", 0.7364, 0.6518, 0.6598], ["O", 0.0487, 0.2993, 0.674], ["Nb", 0.6176, 0.8122, 0.8525], ["O", 0.3405, 0.4322, 0.9102], ["Si", 0.2996, 0.9197, 0.701], ["Si", 0.296, 0.6329, 0.7114], ["N", 0.9478, 0.6291, 0.7228], ["O", 0.3944, 0.6447, 0.7376], ["O", 0.1556, 0.8922, 0.7149], ["O", 0.8768, 0.6785, 0.9603], ["O", 0.0888, 0.8792, 0.7712], ["O", 0.7631, 0.974, 0.8349], ["N", 0.319, 0.3476, 0.6675]]}, "definitions": "The barrier for holes is the channel's valence edge less the insulator's, and that for electrons is the insulator's conduction edge less the channel's. By our own rule, the glass's valence edge passes over one filled level for every 20 anions, which in oxides usually puts it 0.2 to 0.7 eV under the highest, and with nitrogen can put it further. Its conduction edge passes over up to as many empty levels that are spread over fewer than ten atoms.", "run_times": ["r²SCAN and HSE06 on the channel's crystal (4 atoms): 11 s on 16 vCPUs (Intel Xeon).", "melt, quench and vibrations of the glass with PET-MAD, 6 runs (107 atoms): 1,673 to 2,183 s each on 4 vCPUs (AMD EPYC).", "r²SCAN relaxation of the glass in the DFT code, 6 runs (107 atoms): 275 to 1,195 s each on 16 vCPUs (Intel Xeon).", "levels of the glass in the DFT code, once with HSE06 and twice with dielectric-dependent PBE0, 6 runs (107 atoms): 284 to 1,560 s each on 16 vCPUs (Intel Xeon).", "melt and quench of the insulator on the channel with PET-MAD, 10 runs (290 atoms): 813 to 2,011 s each on 16 vCPUs (AMD EPYC, Intel Xeon).", "r²SCAN relaxation of the stack in the DFT code, 10 runs (380 atoms): 601 to 1,205 s each on 16 vCPUs (Intel Xeon)."]}